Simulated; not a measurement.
{"formula": "Li3BiZn2O6", "space_group": "C2/m", "property": "relaxed structure and formation energy", "method": {"name": "r²SCAN", "program": "dft", "known_error": "On oxides and halides in our tests, it missed measured formation enthalpies by 0.07 eV per atom and volumes by 1% on average. Its competing phases and elements may have used any of our builds. Put on one zero, their energies agreed within 0.13 meV per atom in nine of ten, but about one magnetic run in fifty ended in another state."}, "notes": ["A learned potential took the relaxation's first steps, and DFT finished it. No distortion of lower symmetry was looked for, except any that an order of spins or orbitals brings, so the crystal may be unstable against one.", "The values with spin–orbit coupling rest on a further run, with no atom moved. All the others leave it out. In our tests on four compounds of Pb, formation energies lay 0.12 eV per atom below measured enthalpies on average without the coupling, and 0.03 below with it.", "The hull is built from a list of measured and predicted phases of these elements, in the same method. Most of those were relaxed by a learned potential and then loosely by DFT, which in a few left the potential's cell as it was.", "Without spin–orbit coupling, which lowers free atoms of Tl, Pb, Bi and Po, the cohesive energy is too high.", "A label such as Li1 counts that element's sites, in the structure's order.", "The formation energy is relative to bcc Li, rhombohedral Bi, hcp Zn and O₂ molecules.", "Our list of phases has no other structure of this formula, so none was compared.", "The gap of an oxide of Zn, Cd, In or tetravalent Sn in r²SCAN is often half the real one."], "values": {"formation_energy_eV_per_atom": -1.644, "energy_above_hull_meV_per_atom": 18, "cohesive_energy_eV_per_atom": 3.89, "band_gap_eV": 1.97, "gap_is_direct": false, "least_direct_gap_eV": 2.08, "density_g_per_cm3": 6.29, "volume_Å3_per_atom": 10.05, "magnetic_order": "none", "formation_energy_with_spin_orbit_eV_per_atom": -1.606, "band_gap_with_spin_orbit_eV": 2.0, "least_direct_gap_with_spin_orbit_eV": 2.1, "dimensions_of_bonding": 3, "is_polar": false, "nearest_neighbours_Å": {"Bi–O": 2.1, "Zn–O": 2.12, "Li–O": 2.14}, "neighbours": {"Li1": "6 O (4 at 2.19 and 2 at 2.21 Å) [LiO₆ octahedron]", "Li2": "6 O (2 at 2.14, 2 at 2.17 and 2 at 2.27 Å) [LiO₆ octahedron, angles 86 to 95°]", "Bi": "6 O (2 at 2.10 and 4 at 2.11 Å) [BiO₆ octahedron]", "Zn": "6 O (2 at 2.12 and 4 at 2.14 Å) [ZnO₆ octahedron, angles 86 to 93°]", "O1": "1 Bi at 2.10 Å, 2 Zn at 2.12 Å and 3 Li (1 at 2.21 and 2 at 2.27 Å)", "O2": "1 Bi at 2.11 Å, 3 Li (1 at 2.14, 1 at 2.17 and 1 at 2.19 Å) and 2 Zn at 2.14 Å"}, "shortest_distances_of_other_pairs_Å": {"Li–Li": 2.96, "Li–Zn": 2.98, "Li–Bi": 3.04, "Zn–Zn": 3.06, "Bi–Zn": 3.07}, "lowest_mixture_of_other_formulas": [{"formula": "Li3BiO4", "space_group": "P4_2/mnm", "share_of_atoms": 0.667, "formation_energy_eV_per_atom": -1.675, "structure_is_from": "the Materials Project"}, {"formula": "ZnO", "space_group": "P6_3mc", "share_of_atoms": 0.333, "formation_energy_eV_per_atom": -1.636, "structure_is_from": "the Materials Project"}], "energy_above_that_mixture_meV_per_atom": 18}, "structure": {"cell": {"a": 5.317, "b": 9.213, "c": 5.226, "beta": 109.61}, "sites": [["Li", "2a", 0, 0, 0], ["Li", "4g", 0, 0.3213, 0], ["Bi", "2d", 0, 0.5, 0.5], ["Zn", "4h", 0, 0.1662, 0.5], ["O", "4i", 0.2487, 0, 0.7348], ["O", "8j", 0.2425, 0.3354, 0.7395]], "relaxed_in": "r²SCAN", "before_relaxation": {"source": "a calculated one, made by putting other elements into a structure from the Materials Project or the Crystallography Open Database and relaxing it with the learned potential PET-OMat", "space_group": "C2/m", "cell": {"a": 5.411, "b": 9.327, "c": 5.33, "beta": 110.21}, "sites": [["Li", "2a", 0, 0, 0], ["Li", "4g", 0, 0.3216, 0], ["Bi", "2d", 0, 0.5, 0.5], ["Zn", "4h", 0, 0.166, 0.5], ["O", "4i", 0.2505, 0, 0.7357], ["O", "8j", 0.2445, 0.3351, 0.7425]]}}, "notes_on_the_results": {"notes": ["Through its 6 O, each Li shares edges with 6 Li, 2 Bi and 4 Zn, and corners with 2 Bi and 4 Zn. Through its 6 O, Bi shares edges with 6 Li and 6 Zn, and corners with 6 Li. Through its 6 O, Zn shares edges with 6 Li, 3 Bi and 3 Zn, and corners with 6 Li.", "No moments survive from a start with parallel spins.", "The band gap is indirect, from a point near k = (0.4, 0, −0.62) to Γ. The least direct gap lies at Γ. Here k is in the reciprocal axes of the conventional cell."]}, "run_times": {"relaxation_and_ground_state": ["The learned potential PET-MAD, first guess at the structure, which DFT may not use (12 atoms): 11 s on 4 vCPUs (AMD EPYC).", "r²SCAN single point, 3 runs (12 atoms): from 7 s (60 k-points) to 14 s (288 k-points) on 4 vCPUs, summing to 29 s.", "r²SCAN relaxation (12 atoms, 80 k-points, 5 steps): 15 s on 4 vCPUs (Intel Xeon 6975P-C).", "r²SCAN single point with band energies, 3 runs (12 atoms, 80 k-points): from 5 s (bands at 20 k-points) to 20 s (bands at 150 k-points) on 4 vCPUs (Intel Xeon), summing to 33 s.", "r²SCAN+SOC single point with band energies (12 atoms, 60 k-points, bands at 12 k-points): 14 s on 4 vCPUs (AMD EPYC).", "Together these used 6.8 vCPU-minutes."]}}